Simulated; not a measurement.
{"property": "capture of carriers at a defect's level", "host": "Hf₀.₅Zr₀.₅O₂ in hafnia's polar orthorhombic form, with Hf and Zr in alternate (001) planes", "formula": "HfZrO4", "space_group": "Pc", "defect": "F on a site of O next to N on a site of O", "symbol": "F_O–N_O", "level": "(+2/+1)", "lies_on": "site 1 of O's 4 kinds (1 Hf and 2 Zr at a mean 2.11 Å in the crystal) and site 2 of O's 4 kinds (2 Hf and 1 Zr at a mean 2.11 Å in the crystal)", "series": ["Capture at the levels of F_O–N_O in Hf₀.₅Zr₀.₅O₂ in hafnia's polar orthorhombic form, with Hf and Zr in alternate (001) planes", "Capture at the (+2/+1) level of F_O in Hf₀.₅Zr₀.₅O₂ in hafnia's polar orthorhombic form, with Hf and Zr in alternate (001) planes, alone and with a neighbouring defect", "Capture at the (+2/+1) level of N_O in Hf₀.₅Zr₀.₅O₂ in hafnia's polar orthorhombic form, with Hf and Zr in alternate (001) planes, alone and with a neighbouring defect"], "method": "Every value is calculated by DFT, and not measured, in our plane-wave PAW DFT code. Each is under its method's name: the screened hybrid HSE06; DD-r²SCAN, which is r²SCAN with a share of 1/ε∞ = 0.205 of unscreened exact exchange; the middle-range hybrid HISS; or plain r²SCAN, whose gap is too narrow. The cell has 144 sites, on r²SCAN's lattice, with one mean-value k-point and smooth cutoffs centred on 510 eV (HSE06 and HISS) and 570 eV (DD-r²SCAN and r²SCAN). Each charge's start came from a search of many sites, shapes and spins in r²SCAN and HSE06, on an earlier build. HSE06 relaxed those starts. To find two states that a downhill path joins, one charge's structure is then given the other charge and relaxed. Each method relaxed both states at those spins, and followed each along the line through the minima, with closed shells kept unpolarised. Lower electronic states were searched for at both minima's structures, and not at the other points. The points take a looser SCF tolerance than the default, which moved a test's energy by under 0.2 meV. Where the carrier leaves its orbital on the defect, the difference of the two curves is extended as a straight line. Levels have Kumagai and Oba's correction (Phys. Rev. B 89, 195205), and count from that method's own band edges. The ions beyond the cell are added, as a second vibration that a point charge displaces, to the relaxation energies, Huang–Rhys factors, light, barriers and cross-sections. Cross-sections follow Alkauskas, Yan and Van de Walle (Phys. Rev. B 90, 075202), on each method's anharmonic curves. All take HSE06's electron–phonon coupling with the bands within 26 meV of the edge, uncorrected for the cell's charge, and a point charge's Sommerfeld factor at HSE06's harmonic mean mass. That analysis is by our own code. There is no spin–orbit coupling, dispersion term, vibrational entropy or narrowing of the gap by vibrations.", "lab_check": {"result": "This kind missed most of the marks that were set before it was compared with measurements. Only its levels passed. The figures are HSE06's, mostly for Si, Ge and GaN, and no gate oxide or silicon nitride was checked.", "levels": "Passed in HSE06 and DD-r²SCAN, and missed in the other two. 55 of 57 were found, and missed by 0.13 eV on average (10% of the gap), and by up to 0.67. DD-r²SCAN's missed by 0.13, HISS's by 0.18 and r²SCAN's by 0.28. Differences within a host missed by 0.14 eV, which is 90% of their mean size, though those over 0.2 eV had the right sign in 93% of pairs. The only three in oxides (Ga₂O₃ and ZnO) were all about 0.4 eV too shallow (34 to 71% of their depth). HSE06's gaps of GaN and AlN are 8% too narrow, and the other hybrids' 5 to 16% too wide. Oxides' gaps may be further off.", "relaxation_energies": "Missed. 20 were too large by 0.17 eV on average (53% of the measured mean), as an offset and not a factor, and the other hybrids' were larger still. In GaN about 0.07 eV of that comes from how the measured ones are defined. Changes within a host were good to 28%, and those over 0.1 eV had the right sign in 96% of pairs. Ten phonon energies were 37% too low, largely as they leave out the ions beyond the cell.", "light": "Missed. All 16 energies were too low, by 0.45 eV on average (17%; DD-r²SCAN's missed by 12% and HISS's by 11%) and by up to 1.3 in ZnO, though changes over 0.2 eV within a host all had the right sign. Ten widths in GaN were within 11% on average, but their order was unreliable.", "cross_sections": "Missed badly. 30 of 44 got a value. The 16 that release under three times their relaxation energy were off by a median factor of 10, and by up to 10⁵. The other 14 were off by a median factor of about 6,000, and by up to 10¹⁰ or more, nearly all too low, as were all 7 at attractive centres.", "barriers": "Missed. The cross-sections' own had a value for only 11, which missed by 0.02 eV on average, or as much as their size. Of the 16 classical barriers on the curves, 8 were under 0.1 eV, and the rest were 0.12 to 2.3 eV. So a high barrier or a small cross-section here doesn't show that the real capture is slow."}, "known_error": "A random sample, of 69 levels of 25 defects, was repeated in HSE06 in a cell about twice as large, at one k-point. In gaps over 2 eV the levels moved by 0.3% of the gap on average, the relaxation energies by 1.5% of their mean and the barriers by 5% of theirs. In narrower gaps those were 1.3%, 7% and 27%, the last mostly in a few cases. Cross-sections typically moved under twofold, but at worst by over 10⁵ (in Ge). By the later, fuller set of those repeats, about one in nine distances between the minima, and one in seven Huang–Rhys factors, moved by 10% or more. Searching 26 crossings in all coordinates changed their barriers by about 20% of their mean, and lowered 5 by over 0.1 eV. In a small cell, VASP's HSE06 repeated 172 sums of the two relaxation energies to 0.3% of their mean in the wider gaps, and to 0.5% in the narrower. In one more it ended in another electronic state, and was 55% higher. A barrier that rests on an extended curve is rough. Searching 61 defects again, with three times the random moves, found a lower state at 7 of their 183 stable charges (4%).", "definitions": "Q is the mass-weighted distance along the straight line from the higher charge's minimum (x = 0) to the lower's (x = 1). A charge's relaxation energy is its energy at the other's structure above its own minimum. Its phonon energy is from the cell's curvature along Q about that minimum, and its Huang–Rhys factor counts the phonons in its relaxation. A barrier on the curves is the least classical energy at which the two states meet, with the carrier at its band's edge. Tunnelling or a crossing off the line can make a real activation energy far lower, and a repulsive centre's field adds to it. Marcus's is (released − λ)²/4λ, for the mean relaxation energy λ, where the two are within twofold. A capture is inverted if it releases more than the final charge's relaxation energy. Light's energies are vertical ones, between the level and that band's edge. They're given where they lie in the gap and both charges keep the carrier on the defect, and don't show that it glows. A width is at half height, for a Gaussian. It takes one vibration along the line for all those in the cell, and so is narrower than they would give wherever soft and stiff ones both take part. A cross-section is for direct capture by many phonons alone, into one final structure, and is the coefficient over √(3kT/m), with the density-of-states mass. It leaves out capture through excited or hydrogen-like states, other vibrations, Auger capture and light, so a real one can be far larger. The carrier is taken to be in its band, though many oxides trap holes by themselves. A host's atom between the sites, with an empty site beside it, has sometimes just swung aside by about 1 Å, with its bonds whole. A small v is a vacancy.", "notes_with_values_in_HSE06_unless_they_name_another_method": ["In this host HSE06 traps a hole with no defect, about 0.35 eV from its band's edge. So a defect binds one only by as much as its level is deeper than that.", "Some of these results are doubtful; see the notes after them."], "band_gap_eV": {"HSE06": 5.62, "DD-r²SCAN": 6.33, "HISS": 6.49, "r²SCAN": 4.47}, "level_above_valence_band_eV": {"HSE06": 1.82, "DD-r²SCAN": 1.91, "HISS": 2.24, "r²SCAN": 0.8}, "distance_between_the_minima_u½Å": {"HSE06": 5.45, "DD-r²SCAN": 5.42, "HISS": 5.52, "r²SCAN": 5.3}, "longest_move_of_an_atom_Å": {"HSE06": 0.79, "DD-r²SCAN": 0.79, "HISS": 0.82, "r²SCAN": 0.76}, "part_of_each_relaxation_energy_from_ions_beyond_the_cell_eV": 0.29, "states": [{"charge": 2, "net_spin_μB": 0, "structure_in_HSE06": "One F lies on a 3-fold site of O, with 2 Hf at 2.15 to 2.24 Å, 1 Zr at 2.38 Å and 4 O at 2.51 to 2.71 Å. One N lies 0.41 Å from a 3-fold site of O, with 1 O at 1.51 Å, 2 Zr at 2.17 Å and 2 Hf at 2.30 to 2.95 Å. Those two atoms are 2.84 Å apart. Of the host's other atoms, these have drawn apart: Zr–O from 2.16 to 3.11 Å.", "relaxation_energy_eV": {"HSE06": 2.28, "DD-r²SCAN": 2.23, "HISS": 2.53, "r²SCAN": 1.62}, "phonon_energy_meV": {"HSE06": 63, "DD-r²SCAN": 62, "HISS": 68, "r²SCAN": 57}, "Huang_Rhys_factor": {"HSE06": 35.0, "DD-r²SCAN": 35.0, "HISS": 36.0, "r²SCAN": 27.0}}, {"charge": 1, "net_spin_μB": 1, "structure_in_HSE06": "One F lies on a 3-fold site of O, with 2 Hf at 2.13 to 2.27 Å, 1 Zr at 2.37 Å and 4 O at 2.49 to 2.73 Å. One N lies on a 3-fold site of O, with 2 Zr at 2.11 to 2.18 Å, 1 Hf at 2.20 Å and 2 O at 2.59 to 2.64 Å. Those two atoms are 2.88 Å apart.", "relaxation_is_a_rough_one_from_an_extended_curve_in": "r²SCAN", "relaxation_energy_eV": {"HSE06": 3.79, "DD-r²SCAN": 4.1, "HISS": 4.23, "r²SCAN": 3.92}, "phonon_energy_meV": {"HSE06": 38, "DD-r²SCAN": 39, "HISS": 40, "r²SCAN": 37}, "Huang_Rhys_factor": {"HSE06": 96.0, "DD-r²SCAN": 100.0, "HISS": 100.0, "r²SCAN": 100.0}}], "electron_capture": {"reaction": "F_O–N_O(+2) + e⁻ → F_O–N_O(+1)", "centre": "attractive", "energy_released_eV": {"HSE06": 3.8, "DD-r²SCAN": 4.42, "HISS": 4.25, "r²SCAN": 3.67}, "barrier_rests_on_an_extended_curve_in": "HSE06, DD-r²SCAN, HISS and r²SCAN", "barrier_on_the_curves_eV": {"HSE06": 0.01, "DD-r²SCAN": 0.0, "HISS": 0.02, "r²SCAN": 0.01}, "Marcus's_barrier_eV": {"HSE06": 0.05, "DD-r²SCAN": 0.12, "HISS": 0.06}, "emitted_light_eV": {"DD-r²SCAN": 0.32}, "no_cross_section": "No usable electron–phonon coupling was obtained."}, "hole_capture": {"reaction": "F_O–N_O(+1) + h⁺ → F_O–N_O(+2)", "centre": "repulsive", "energy_released_eV": {"HSE06": 1.82, "DD-r²SCAN": 1.91, "HISS": 2.24, "r²SCAN": 0.8}, "barrier_on_the_curves_eV": {"DD-r²SCAN": 0.05, "HISS": 0.04}, "Marcus's_barrier_eV": {"HSE06": 0.12, "DD-r²SCAN": 0.12, "HISS": 0.1}, "absorbed_light_that_frees_the_carrier_eV": {"HSE06": 5.61, "DD-r²SCAN": 6.01, "HISS": 6.47}, "doubts_on_the_cross_section": "The coupling was taken at a minimum beyond the stretch over which the curves follow one orbital, so it may be another orbital's.", "direct_multiphonon_cross_section_at_300_K_cm²": {"HSE06": 9.6e-18, "DD-r²SCAN": 6e-17, "HISS": 8.8e-17, "r²SCAN": 1.9e-22}, "its_range_among_the_hybrids_in_decades": 1.0, "in_HSE06": {"coupling_eV_per_u½Å": 0.01, "coupling_taken_at": "F_O–N_O(+2)", "Sommerfeld_factor_at_300_K": 0.016, "coefficient_at_300_K_cm³_per_s": 7.1e-11, "cross_section_cm²": {"150 K": 1e-18, "450 K": 3.1e-17}, "its_activation_energy_near_300_K_eV": 0.08}}, "agreement_between_methods": {"the_level_lies": {"in the gap's lower half": "HSE06, DD-r²SCAN, HISS and r²SCAN"}, "the_lower_barrier_on_the_curves_is": {"the electron's": "HSE06, DD-r²SCAN and r²SCAN", "neither, within 0.05 eV or both too high": "HISS"}, "the_electron's_capture_is": {"inverted": "HSE06, DD-r²SCAN and HISS", "not inverted": "r²SCAN"}, "the_hole's_capture_is": {"not inverted": "HSE06, DD-r²SCAN, HISS and r²SCAN"}, "range_of_λ_among_the_hybrids_as_percent_of_its_mean": 11}, "atoms_in_HSE06": {"orbital_that_takes_the_carrier": "By Löwdin's projections at x = 0.43 and one k-point, which can make like atoms differ, it has 54% on N1 (mostly p) and 24% on O1 (mostly p), and 2% on the half of the atoms that is furthest from the defect.", "bonds_and_near_distances_that_change_most_Å_from_+2_to_+1": ["N1–O1 1.507 → 2.642", "Zr3–O1 3.109 → 2.197", "Hf4–N1 2.951 → 3.244", "O2–Zr1 2.106 → 2.223", "Zr3–O9 2.011 → 2.119", "O8–Hf4 2.147 → 2.252"], "columns": "atom | place at x = 0, in Å from the defect's middle | move to x = 1, in Å | moments at x = 0 and 1, in μB | Bader charges likewise", "nearest_atoms": ["F1 | 0.44 0.09 1.34 | 0.01 -0.04 -0.02 | 0.00 0.00 | -0.82 -0.83", "N1 | -0.44 -0.09 -1.34 | -0.33 0.16 0.07 | 0.00 0.73 | -1.01 -1.27", "O1 | 1.01 -0.49 -1.43 | 0.78 -0.11 0.12 | 0.00 0.04 | -0.95 -1.35", "Hf1 | 1.36 -1.74 2.00 | 0.00 -0.01 0.01 | 0.00 0.00 | 2.80 2.80", "Zr1 | 0.98 1.36 -0.59 | 0.04 -0.19 -0.09 | 0.00 0.02 | 2.67 2.70", "Zr2 | -1.67 -1.70 -0.58 | -0.02 0.01 0.01 | 0.00 0.03 | 2.71 2.70", "Hf2 | -1.43 1.11 2.02 | 0.00 0.00 -0.02 | 0.00 0.00 | 2.80 2.79", "Hf3 | -1.30 1.05 -3.15 | -0.03 0.02 0.00 | 0.00 0.02 | 2.76 2.74", "O2 | -0.33 2.39 0.70 | 0.03 -0.05 -0.03 | 0.00 0.01 | -1.38 -1.39", "O3 | 2.92 -0.57 1.11 | 0.06 -0.05 0.11 | 0.00 0.00 | -1.39 -1.38", "O4 | -0.10 2.53 -1.88 | 0.03 -0.04 -0.01 | 0.00 0.01 | -1.37 -1.38", "O5 | -0.80 0.05 3.74 | -0.01 0.00 -0.01 | 0.00 0.00 | -1.36 -1.37", "O6 | -2.18 -0.60 1.21 | -0.01 -0.01 0.03 | 0.00 0.01 | -1.38 -1.38", "O7 | -0.10 -2.73 -1.89 | 0.00 0.11 0.04 | 0.00 0.02 | -1.37 -1.38", "Hf4 | 1.19 -1.68 -3.22 | 0.10 0.05 0.10 | 0.00 0.01 | 2.78 2.78", "O8 | -0.32 -2.65 -4.40 | 0.02 0.03 0.02 | 0.00 0.00 | -1.38 -1.39", "Zr3 | 3.73 -1.68 -0.51 | -0.13 0.07 -0.07 | 0.00 0.00 | 2.72 2.75", "O9 | 5.01 -2.65 0.70 | -0.04 0.03 -0.03 | 0.00 0.00 | -1.36 -1.39"]}, "curves_in_HSE06": {"columns": "x | Q in u½Å | the cell's energy in eV above its own minimum, of F_O–N_O(+2) | of F_O–N_O(+1). Brackets mark a point that the curve leaves out, as one charge's electrons are changing their state there or before it, and a dash one that wasn't obtained.", "points": ["-0.32 | -1.76 | 2.675 | –", "-0.26 | -1.41 | 1.459 | –", "-0.19 | -1.01 | 0.630 | –", "-0.14 | -0.74 | 0.296 | (3.854)", "0.00 | 0.00 | 0.000 | (3.499)", "0.14 | 0.78 | 0.182 | 2.807", "0.29 | 1.56 | 0.551 | 1.932", "0.43 | 2.34 | 0.949 | 1.226", "0.57 | 3.11 | 1.297 | 0.708", "0.71 | 3.89 | 1.570 | 0.333", "0.86 | 4.67 | 1.784 | 0.090", "1.00 | 5.45 | 1.996 | 0.000", "1.18 | 6.45 | 2.412 | 0.189", "1.32 | 7.17 | 2.966 | 0.648", "1.44 | 7.86 | 3.831 | 1.455", "1.56 | 8.49 | 5.074 | 2.664"]}, "host_crystal": {"primitive_cell_Å": ["0.0000 5.0511 0.0000", "-0.0077 0.0000 5.0781", "5.2654 0.0000 -0.0080"], "supercell_matrix": [[-2, 1, -1], [1, -2, -1], [-1, -2, 1]], "nearest_image_Å": 12.5, "means_over_directions_in_r²SCAN": {"optical_permittivity": 4.88, "static_permittivity": 23.6, "mean_longitudinal_optical_phonon_meV": 83}, "masses_of_one_band_and_valley_in_HSE06": {"electron": {"density_of_states": 1.8, "harmonic_mean": 1.8}, "hole": {"density_of_states": 2.5, "harmonic_mean": 1.7}}}, "notes_on_the_results": {"notes_with_values_in_HSE06_unless_they_name_another_method": ["At the other charge's structure F_O–N_O(+2) has a lower electronic state than the one whose values are given: by 0.31 eV in HSE06 (net spin 2 μB), 0.48 eV in DD-r²SCAN (net spin 2 μB), 0.49 eV in HISS (net spin 2 μB) and 0.30 eV in r²SCAN (net spin 2 μB).", "F_O–N_O(+1) is never the lowest charge (a negative U), by at least 0.04 eV: +2 and 0 are equal at 1.77 eV from the valence band's edge, though their lowest states and its own aren't all on one kind of site.", "In HSE06, DD-r²SCAN and HISS the carrier changes its orbital on the defect between the minima. The curves keep to one orbital, so barriers beyond that change are less sure.", "In HSE06, DD-r²SCAN, HISS and r²SCAN an atom moves by over 0.6 Å, so one straight vibration describes the change only roughly."]}, "run_times": ["HSE06 relaxation and search for lower electronic states in our DFT code, 3 runs (144 atoms): 28 to 48 s each on one H100.", "HSE06 in our DFT code: both charges' relaxations, the points of both curves, and the searches for lower electronic states (144 atoms): 344 s on one H100.", "HSE06 relaxation of the perfect supercell, and band edges in the primitive cell, in our DFT code (144 atoms): 24 s on one H200.", "HSE06 electron–phonon couplings with the band edges in our DFT code (144 atoms): 66 s on one H100.", "DD-r²SCAN in our DFT code: both charges' relaxations, the points of both curves, and the searches for lower electronic states (144 atoms): 423 s on one H100.", "DD-r²SCAN relaxation of the perfect supercell, and band edges in the primitive cell, in our DFT code (144 atoms): 31 s on one H200.", "HISS in our DFT code: both charges' relaxations, the points of both curves, and the searches for lower electronic states (144 atoms): 702 s on one H100.", "HISS relaxation of the perfect supercell, and band edges in the primitive cell, in our DFT code (144 atoms): 34 s on one H200.", "r²SCAN in our DFT code: both charges' relaxations, the points of both curves, and the searches for lower electronic states (144 atoms): 1,533 s on 32 vCPUs (AMD EPYC 9755).", "r²SCAN relaxation of the perfect supercell, and band edges in the primitive cell, in our DFT code (144 atoms): 30 s on 32 vCPUs (AMD EPYC)."]}